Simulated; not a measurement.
{"formula": "BaAl4O7", "space_group": "Pnma", "property": "point defect", "of": {"defect": "Mg on Al's site", "site": ["Al", "8d", 0.1569, 0.0016, 0.7997]}, "method": {"name": "HSE06 supercell at one k-point, with the atoms held where r²SCAN left them after a search in PBEsol, and corrected for its size", "program": "VASP 6.6.1, with our DFT code for the band gap and the permittivities, and pydefect 0.10.1 for the correction", "known_error": "Only two deep acceptors' levels were checked, which were 0.06 and 0.13 eV deeper than measured; it binds localised holes less deeply than our study in r²SCAN, by up to 2 eV in the widest gaps."}, "notes": ["Charges from +1 to −1 were calculated, in a supercell of 96 atoms whose images lie 9.8 Å apart. There, at one mean-value k-point, away from Γ, VASP relaxed eleven defect structures with PBEsol, and then, with r²SCAN, the best at each charge that the defect held. A relaxation stops, often at its first step in the second functional, once it is predicted to gain under 4 meV more in the first or 8 meV in the second, and that gain is counted. One that runs out of steps may have up to 50 meV left. The size correction (after Kumagai and Oba) uses a static permittivity of 8.6 to 16.8 by axis. Of two sites it is on the one that is lowest at a charge of −1, by 0.42 eV in PBEsol. Its other charges were started only there, and on another site its levels may differ.", "This Mg has no valence electron left to give once the defect's charge is −1, so at +1 the further holes are on the host's atoms. Only the nearest neighbours are listed, so longer bonds may be left out.", "The remaining notes are on the crystal's structure and ground state.", "The gap in r²SCAN is typically 20 to 30% too narrow, by our tests."], "caution": "Some of these results are doubtful; see the notes after them.", "structure": {"cell": {"a": 10.264, "b": 12.891, "c": 4.898}, "sites": [["Ba", "4c", 0.1664, 0.25, 0.2266], ["Al", "8d", 0.0922, 0.6319, 0.2937], ["Al", "8d", 0.1569, 0.0016, 0.7997], ["O", "4c", 0.3384, 0.25, 0.7082], ["O", "8d", 0.0693, 0.1162, 0.8024], ["O", "8d", 0.1097, 0.6134, 0.6454], ["O", "8d", 0.1899, 0.5312, 0.1453]], "relaxed_in": "r²SCAN", "starting_structure": "a calculated one from the Materials Project"}, "values": {"host_band_gap_eV": 6.03, "stable_charges": [1, 0, -1], "further_charges_may_be_stable": true, "transition_levels": [{"charges": "+1/0", "above_valence_band_eV": 0.82, "below_conduction_band_eV": 5.22}, {"charges": "0/-1", "above_valence_band_eV": 1.05, "below_conduction_band_eV": 4.98}]}, "ground_state": {"method": "r²SCAN", "program": "our DFT code", "energy_above_hull_meV_per_atom": 40, "magnetic_order": "none"}, "notes_on_the_results": {"notes": ["VASP then ran HSE06 on three of the defect's structures and on the perfect cell, with the atoms held. Those are the states that were stable in r²SCAN or might become so, and the hybrid hasn't tested any other charge. The valence-band top is the perfect cell's highest level, moved by r²SCAN's step from its k-point to the true top, and the gap of 6.0 eV is HSE06's by our DFT code.", "As the Fermi level rises through the gap, the defect's charge goes from +1 to 0, then −1. (+1/0) lies 0.82 eV above the valence-band top and 5.22 eV below the conduction-band bottom. (0/−1) lies 1.05 eV above the valence-band top and 4.98 eV below the conduction-band bottom.", "Counting from the valence-band top, the study from r²SCAN's energies, in the same gap, has (0/−1) at 1.86 eV. That study's energy at a charge of 0 isn't plain r²SCAN's, whose self-interaction tends to spread a carrier. The trapped hole's energy is taken from its orbital, as calculated in the same structure without that carrier.", "At a charge of −1, it has 4 O at 1.91 to 1.96 Å, where Al had 4 O at 1.73 to 1.79 Å. At a charge of 0, with one unpaired electron and 76% of the atoms' spin on one O, it has 4 O at 1.88 to 2.00 Å, where Al had 4 O at 1.73 to 1.79 Å. At a charge of +1, it has 5 O at 1.85 to 2.18 Å, where Al had 4 O at 1.73 to 1.79 Å, and lies 0.6 Å off the site, and 3 O atoms have moved 0.9 to 1.1 Å off their sites, and two O have formed a bond of 1.53 Å.", "With self-interaction taken out, the study in r²SCAN traps a hole 1.86 eV from the valence-band top, at a charge of 0. Methods can differ by half an eV or more on such a carrier, even on one structure.", "No starting structure put a second hole into the first one's distortion, so a state with two may lie lower than any here, which would deepen its level or add one.", "The charge 0 is stable by only 0.12 eV, which is within this method's error, so it may not be stable at all. In the study in r²SCAN, the last hole at a charge of +1 is bound hardly more deeply, if at all, than one that traps itself in the perfect crystal, which gains 1.15 eV with its self-interaction avoided. So it may belong or pass to the host, and that charge may not be stable. HSE06 often makes so wide a gap too narrow, by a few tenths of an eV or, in the widest, by over 2 eV, so levels may lie further from one edge or both than is given, and one just inside the true gap may be missed.", "The remaining notes are on the crystal's structure and ground state.", "The crystal's relaxation began in space group Pmc2_1 with 48 atoms in the primitive cell, and ended within 0.03 Å of the higher symmetry of space group Pnma.", "Another structure of this formula, one built by analogy with a form of SrAl₄O₇, in space group C2/c, lies 24 meV per atom below the crystal."]}, "run_times": {"this_property": ["Our DFT code, r²SCAN single point (48 atoms, 16 k-points): 42 s on 4 vCPUs (Intel Xeon).", "Our DFT code, r²SCAN single point (48 atoms, 72 k-points): 41 s on 16 vCPUs (Intel Xeon).", "Our DFT code, HSE06 single point with band energies (48 atoms, 8 k-points, bands at 1 k-point): 91 s on 32 vCPUs (AMD EPYC).", "Our DFT code, r²SCAN single point with band energies (48 atoms, 32 k-points, bands at 4 k-points): 15 s on 16 vCPUs (AMD EPYC).", "Our DFT code, r²SCAN DFPT Γ-point phonons, permittivity and Born charges with their ground state (48 atoms, 16 k-points, further k-points of its own for the field's response): 4.8 min on 16 vCPUs (Intel Xeon).", "pydefect, finite-size charge corrections, 21 runs: 2 to 4 s each on 4 vCPUs, summing to 57 s.", "Its runs, timed or not, include those on the perfect crystal, and the semilocal search for the defect's structures."]}}